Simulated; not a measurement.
{"formula": "Li3PaO4", "space_group": "I4/mmm", "property": "Bader charges", "method": {"name": "r²SCAN, with Bader's analysis of the density", "program": "our DFT code", "known_error": "In our tests on over 100 crystals, our DFT code's and VASP's mean charges of an element differed by 0.01 e in the median, and by about 0.3 e at most, in perchlorates, where our DFT code's match a calculation with all the electrons."}, "notes": ["A Bader charge is not an oxidation state: in a salt it's usually smaller, and in an alloy it also counts how the atoms share the space.", "Our own script averages the atoms' charges, and gives any maximum of the density on a bond between two like atoms of a non-metal or metalloid to those atoms.", "The values leave out spin–orbit coupling.", "The remaining notes are on the crystal's structure and ground state.", "Few compounds of Pa have been made, so a missing competing phase is likelier than usual.", "Where empty 5f levels set the gap, that in r²SCAN can be far narrower than a hybrid functional's, and we haven't tested it against measurement.", "With spin–orbit coupling a gap in r²SCAN is usually too narrow, so it needn't be nearer the real one than the gap without."], "structure": {"cell": {"a": 4.51, "c": 8.389}, "sites": [["Li", "2a", 0, 0, 0], ["Li", "4d", 0, 0.5, 0.25], ["Pa", "2b", 0, 0, 0.5], ["O", "4c", 0, 0.5, 0], ["O", "4e", 0, 0, 0.2564]], "relaxed_in": "r²SCAN", "starting_structure": "a calculated one, made by putting other elements into a structure from the Materials Project or the Crystallography Open Database and relaxing it with the learned potential PET-OMat"}, "values": {"mean_charges_e": {"Li": 0.9, "Pa": 2.86, "O": -1.39}, "mean_basin_volumes_Å3": {"Li": 3.1, "Pa": 15.5, "O": 15.1}}, "ground_state": {"method": "r²SCAN", "program": "our DFT code", "energy_above_hull_meV_per_atom": 0, "magnetic_order": "none"}, "run_times": {"this_property": ["Our DFT code, r²SCAN single point with Bader charges (8 atoms, 432 k-points): 21 s on 4 vCPUs (Intel Xeon)."]}}